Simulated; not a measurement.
{"formula": "Na3Hg2", "space_group": "P4_2/mnm", "property": "optical response and colour of a metal", "method": {"name": "r²SCAN", "program": "dft", "known_error": "In our tests on 21 metals, its reflectance near 633 nm missed the measured one by 4 percentage points in the median, but by 19 to 28 in copper, TiN and AuAl₂, and in an earlier test by 38 in VN."}, "notes": ["The spectrum is that of independent particles, without local fields or spin–orbit coupling. The free electrons' damping isn't calculated, but taken as 0.1 eV. The transitions between bands are smeared by 0.1 eV, and their lifetimes, which would smooth peaks and dips, are left out.", "A reflectance is a flat surface's at normal incidence, and the colour is that of its mirror reflection in daylight. They and ε are means over polarisations. The film is free-standing and has that mean ε, and the sunlight is AM1.5G. The sphere is far smaller than the wavelength, and a value for a range is a mean over photon energy. The dip is the lowest clear local minimum from 390 to 750 nm, and its place is only rough.", "The lowest plasmon is taken as the first energy at which ε₁ rises through zero with an ε₂ under 2, or under 5 if that zero is sharp. The strongest peak of energy loss can lie far higher."], "values": {"unscreened_plasma_energy_of_free_electrons_eV": 4.05, "least_unscreened_plasma_energy_over_polarisations_eV": 3.31, "polarisation_of_plasmon_and_onset": "along c", "lowest_plasmon_eV": 7.25, "interband_onset_eV": null, "reflectance_percent": {"450 nm": 66, "550 nm": 75, "633 nm": 82, "650 nm": 82}, "permittivity_at_633_nm": {"ε1": -10, "ε2": 3.6}, "dip_in_reflectance": {"wavelength_nm": 400, "reflectance_percent": 28}, "interband_ε2": {"0.5 eV": 93, "0.75 eV": 42, "1 eV": 20, "1.25 eV": 12, "1.5 eV": 6.6, "2 eV": 3.2, "3 eV": 2.2, "5 eV": 2.2}, "plasmonic_quality_−ε1/ε2_at_633_nm": 2.9, "colour_CIELAB": {"L*": 90, "a*": 1, "b*": 8, "C*": 9}, "sunlight_absorbed_by_an_opaque_piece_percent": 22, "daylight_through_a_10_nm_film_percent": 62, "width_of_hyperbolic_range_eV": 0.0, "absorption_of_a_small_sphere_in_water_um2_per_um3": {"400 to 700 nm": 59, "700 to 1350 nm": 3.6}, "mean_interband_ε2_from_800_to_2500_nm": 28}, "structure": {"cell": {"a": 8.849, "c": 6.914}, "sites": [["Na", "4c", 0, 0.5, 0], ["Na", "4f", 0.1251, 0.1251, 0], ["Na", "4g", 0.3468, 0.6532, 0], ["Hg", "8j", 0.3422, 0.3422, 0.2159]], "relaxed_in": "r²SCAN", "starting_structure": "a calculated one from the Materials Project"}, "ground_state": {"method": "r²SCAN", "program": "dft", "energy_above_hull_meV_per_atom": 53, "magnetic_order": "none"}, "notes_on_the_results": {"notes": ["The free electrons' plasma energy is 4.05 eV (3.3 across c and 5.2 along c). The plasmon is given for light polarised along c, where the crystal conducts best. With the transitions between bands, the lowest plasmon lies at 7.25 eV, where that polarisation's ε₁ rises through zero and ε₂, with the free electrons' part, is 0.87. By axis, the lowest plasmons are: 3.06 eV across c and 7.25 eV along c.", "Up to 8 eV, the mean ε₂ of the transitions between bands has a local peak of 4.7 at 3.3 eV. For light polarised along c, the ε₂ of the transitions between bands is already over 1 at 0.3 eV, the lowest energy that is looked at, so no onset is given. But it falls under 1 higher up. Counting only energies below 5 eV, it stays there longest from 1.94 eV, and that stretch ends at 2.62 eV. A clear window, in which it stays under 1 just above the plasmon, is looked for only where the plasmon lies under 5 eV.", "At 633 nm, by axis, ε is −8.8 + 4.7i across c and −14 + 1.3i along c. Depending on the polarisation, it reflects 75% across c and 95% along c, a contrast of 20 points.", "Between 0.5 and 5 eV, a small sphere of it in water absorbs with its most prominent peak at 2.80 eV, where its cross-section for each volume is 155 μm² per μm³ and ε is −3.3 + 1.6i for the polarisation that absorbs most. The sphere's plasmon needs ε₁ near −3.5 and a small ε₂.", "From 6.76 eV to 7.24 eV, ε₁ is negative for one polarisation and positive for another, and that is the widest of several such stretches. But to count as hyperbolic it has to be larger in size than ε₂ in both, and no such range is 0.05 eV wide. Within that stretch it comes nearest at 7.04 eV, where ε is 0.29 + 0.84i across c and −0.07 + 0.92i along c.", "The remaining notes are on the crystal's structure and ground state.", "The crystal lies 53 meV per atom above another structure of this formula, a measured one (COD 2209338) in space group P4_2/mnm too but with its atoms arranged differently."]}, "run_times": {"this_property": ["r²SCAN single point with independent-particle optics (20 atoms, 175 k-points, 285 bands, k·p interpolation between the k-points): 63 s on 16 vCPUs (AMD EPYC)."]}}